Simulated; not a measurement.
{"formula": "VI3", "space_group": "C2/c", "property": "electric field gradients and quadrupole couplings", "method": {"name": "r²SCAN+U+rVV10 (U = 1 eV on V)", "program": "dft", "known_error": "In our tests on 74 crystals, none a known magnet or with a U, 83 quadrupole couplings lay typically 10% from the measured ones, but small ones can be far off, and in four salts with nearly degenerate d orbitals Fe's Mössbauer splittings were mostly 1.6 to 3 times too large."}, "notes": ["The gradients are for atoms at rest. Vzz is the tensor's principal value of largest size. A coupling is the size of eQVzz/h, for the isotope's tabulated quadrupole moment Q (Stone, IAEA, INDC(NDS)-0833, 2021). A site's number counts its element's sites in the structure's order.", "Spin–orbit coupling is left out, which can move the gradients at and beside I. In our tests it moved some heavy elements' by next to nothing, and Bi's in Bi₂Se₃ by over half.", "The gradients are those of the magnetic state, whose order, uneven filling of the orbitals or slight distortion can give a site a gradient or an asymmetry that the structure's symmetry forbids. Where it makes a site's atoms differ, the largest is given. An NQR line leaves out the hyperfine field of that order, which would split it.", "The remaining notes are on the crystal's structure and ground state.", "In our tests on five chlorides and bromides, the gap in r²SCAN with a U was up to 1.5 eV too narrow.", "With spin–orbit coupling a gap in r²SCAN+U+rVV10 is usually too narrow, so it needn't be nearer the real one than the gap without.", "r²SCAN+U+rVV10 can choose the wrong magnetic order, or give one to a crystal that really has none.", "With a U, an order of the d orbitals can distort a crystal far more than it really does."], "caution": "The crystal's structure or ground state is in some doubt; see the notes after the results.", "structure": {"cell": {"a": 12.26, "b": 7.047, "c": 6.656, "beta": 91.17}, "sites": [["V", "4a", 0, 0, 0], ["I", "4e", 0, 0.3135, 0.25], ["I", "8f", 0.1566, 0.1572, 0.7465]], "relaxed_in": "r²SCAN+U+rVV10 (U = 1 eV on V)", "starting_structure": "a calculated one from the Open Quantum Materials Database"}, "values": {"sites": {"V": {"Vzz_1e21_V_per_m2": -6.92, "asymmetry": 0.54, "isotope": "51V", "quadrupole_coupling_size_MHz": 8.7, "highest_NQR_line_MHz": 1.81}, "I1": {"Vzz_1e21_V_per_m2": -32.5, "asymmetry": 0.37, "Vzz_axis": "along a", "isotope": "127I", "quadrupole_coupling_size_MHz": 541, "highest_NQR_line_MHz": 158}, "I2": {"Vzz_1e21_V_per_m2": -30.6, "asymmetry": 0.43, "Vzz_axis": "at 90° to its shortest bond (to V)", "isotope": "127I", "quadrupole_coupling_size_MHz": 509, "highest_NQR_line_MHz": 148}}}, "ground_state": {"method": "r²SCAN+U+rVV10", "program": "dft", "energy_above_hull_meV_per_atom": 30, "magnetic_order": "antiferromagnetic"}, "notes_on_the_results": {"notes": ["By Löwdin's projections, I1's p orbital along the axis of Vzz holds 1.89 electrons, and the two across it 1.69 each on average; I2's p orbital along the axis of Vzz holds 1.89 electrons, and the two across it 1.70 each on average. These counts move charge from anions to cations, so they compare only between sites with like neighbours, and to about 0.03 electron. In our tests such counts followed large changes of a gradient, but not always those of about 10%.", "The remaining notes are on the crystal's structure and ground state.", "The crystal's relaxation began in space group P-62m with 8 atoms in the primitive cell, and didn't keep that symmetry.", "The crystal lies 30 meV per atom above another structure of this formula, one built by analogy with a form of VCl₃, in space group P-1.", "The electrons with a U may settle in several states, and this is the lowest that a search found in this cell."]}, "run_times": {"this_property": ["r²SCAN+U+rVV10 single point with electric field gradients (16 atoms, 80 k-points, spin-polarised): 2.0 min on 16 vCPUs (Intel Xeon).", "r²SCAN+U+rVV10 single point (16 atoms, 80 k-points, spin-polarised): 3.3 min on 16 vCPUs (Intel Xeon).", "Together these used 85 vCPU-minutes."]}}